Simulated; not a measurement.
{"formula": "Ta3N5", "space_group": "Cmcm", "property": "a dopant's or impurity's charge states, levels and formation energy", "of": {"defect": "Li on Ta's site", "site": ["Ta", "4c", 0, 0.1966, 0.25]}, "series": ["Guests on Ta's site in Ta3N5 (Cmcm)", "Li on Ta's site in different crystals"], "results": {"r²SCAN": {"method": {"name": "r²SCAN supercell at one k-point, searched from several starting structures in PBEsol, corrected for its size, and set against HSE06's band edges, with the energies of the states that are stable or nearly so from a larger supercell of 160 atoms", "program": "VASP 6.6.1 for the supercells and the alignment of the band edges, and our DFT code for the host's permittivities, gap in HSE06 and competing phases, with our own scripts for the search, the relaxations and the size correction", "known_error": "As it's run here, against 16 measured levels of s and p elements on a site (12 in Si or Ge), this method was 0.09 eV off on average, or 7% of the gap (34% at worst), where guessing mid-gap is 31% off. That passed our mark. It gave no value for 2 more. The tests of the method as it's run here weren't blind: the calculation, and our rules for which values count, were refined after results on those cases had been seen, though nothing was fitted to them. Formation energies were checked only for 8 interstitial 3d metals in Si, and were 0.43 eV (16%) from measured ones on average, and mostly too low.", "formation_energies": "They are VASP's, all lowered by 0.04 eV, which is our DFT code's difference from it on single points at a charge of +1, each with its own elements. That is because VASP's PAW files here are lighter. At a charge of +2 the shifted energy still lies about 0.14 eV above our DFT code's."}, "values": {"host_band_gap_in_HSE06_eV": 2.27, "stable_charges": [2, 1, -4], "further_charges_may_be_stable": true, "transition_levels": [{"charges": "+2/+1", "above_valence_band_eV": 1.06, "below_conduction_band_eV": 1.21}, {"charges": "+1/-4", "above_valence_band_eV": 1.29, "below_conduction_band_eV": 0.98}], "formation_energy_with_fermi_level_at_valence_band_top_eV": {"+2": 2.97, "+1": 4.04, "0": 5.7, "-1": 7.36, "-4": 10.51}, "formation_energy_with_fermi_level_in_mid_gap_eV": 5.17, "growth_for_these_energies": {"chemical_potentials_from_elements_at_0_K_eV": {"Li": -1.81, "Ta": -1.74}, "in_equilibrium_with": ["solid Ta₃N₄ (structure from our own calculations)", "solid LiTa₃N₄ from the Materials Project"]}, "unpaired_electrons": {"+2": 0, "+1": 1, "-4": 0}, "capture_of_a_carrier": {"charge_before": 2, "captures": "electron", "zero_phonon_line_eV": 1.21, "relaxation_energy_eV": 0.78, "mean_phonon_energy_meV": null, "huang_rhys_factor": null, "classical_barrier_to_nonradiative_capture_eV": 0.06, "emission_peak_if_radiative_eV": null, "emission_width_at_300_K_eV": null}}, "bader_charges": {"method": "Bader's partition of r²SCAN's density in our DFT code, on VASP's structures and spins, in units of e. They are usually much smaller than formal charges.", "by_the_cell's_charge": {"+2": {"guest": 0.88, "atom_that_it_replaces": 2.73, "nearest_neighbours": [{"element": "N", "count": 6, "mean_charge": -1.13, "in_the_perfect_crystal": -1.63}]}, "+1": {"guest": 0.89, "atom_that_it_replaces": 2.73, "nearest_neighbours": [{"element": "N", "count": 6, "mean_charge": -1.22, "in_the_perfect_crystal": -1.63}]}, "−4": {"guest": 0.9, "atom_that_it_replaces": 2.73, "nearest_neighbours": [{"element": "N", "count": 6, "mean_charge": -1.58, "in_the_perfect_crystal": -1.63}]}}}, "second_code": {"method": "Our DFT code repeated the stable states in r²SCAN as single points on VASP's structures and spins, with its own PAW files and its own energies of the elements. It then searched each for a lower electronic state, with the spin free and the atoms held. The structures, the band edges, any change in a larger supercell and any hydrogen-like estimate are taken from the first calculation, so those aren't checked.", "levels_above_valence_band": {"(+2/+1)": {"VASP_eV": 1.06, "dft_eV": 1.2, "difference_as_percent_of_the_gap": 6.2}}, "formation_energy_from_the_elements_in_mid_gap": {"VASP_eV": 5.15, "dft_eV": 5.1, "difference_as_percent": -0.9}, "search_by_charge": {"+2": "It found no state more than 0.05 eV lower.", "+1": "It found no state more than 0.05 eV lower.", "−4": "It found no state more than 0.05 eV lower."}}, "g0w0": {"method": "Our DFT code ran G₀W₀ from r²SCAN, without spin–orbit coupling, on the host's own cell, with a k-mesh of 4×4×2, and on the defect's closed shells, with the supercell's 80 sites and one k-point. A closed shell's quasiparticle gives the level with the atoms held, and our own code corrects that for the cell's size, taking its charge as a point. VASP's energy of the relaxation that follows is added where an electron leaves, and subtracted where one arrives. A level that takes several electrons at once is the mean of its steps. These levels weren't converged in the cell's size or checked against measurements, and a d or f level can depend strongly on the functional from which G₀W₀ starts.", "host's_gap_eV": 2.08, "levels": {"(+2/+1)": {"r²SCAN's_level_as_percent_of_HSE06's_gap": 47, "G₀W₀'s_level_above_its_valence_band_eV": 0.85, "as_percent_of_its_gap": 41, "steps": [{"from_charge": 2, "to_charge": 1, "G₀W₀'s_level_with_the_atoms_held_eV": 1.58, "r²SCAN's_relaxation_energy_eV": 0.78, "change_in_a_larger_supercell_eV": 0.05}]}}}}, "HSE06": {"method": {"name": "HSE06 supercell at one k-point, with the atoms relaxed from where r²SCAN left them after a search in PBEsol, and corrected for its size, with r²SCAN's changes of energy in a larger supercell of 160 atoms", "program": "Our DFT code, after the semilocal runs in VASP 6.6.1, with our own scripts for the search, the relaxations and the size correction", "known_error": "As it's run here, against 18 measured levels of s and p elements on a site (13 in Si or Ge), this method was 0.08 eV off on average, or 9% of the gap (36% at worst), and mostly too high, where guessing mid-gap is 32% off. That passed our mark. The tests of the method as it's run here weren't blind: the calculation, and our rules for which values count, were refined after results on those cases had been seen, though nothing was fitted to them."}, "values": {"host_band_gap_eV": 2.27, "stable_charges": null, "transition_levels": [{"charges": "+2/+1", "above_valence_band_eV": null, "below_conduction_band_eV": null}, {"charges": "+1/-4", "above_valence_band_eV": null, "below_conduction_band_eV": null}]}}, "DD-RSH-CAM": {"method": {"name": "DD-RSH-CAM supercell at one k-point, with the atoms relaxed from where r²SCAN left them after a search in PBEsol, and corrected for its size, with r²SCAN's changes of energy in a larger supercell of 160 atoms", "program": "Our DFT code, after the semilocal runs in VASP 6.6.1, with our own scripts for the search, the relaxations and the size correction", "known_error": "As it's run here, against 16 measured levels of s and p elements on a site (13 in Si or Ge), this method was 0.10 eV off on average, or 10% of the gap (42% at worst), and mostly too high, where guessing mid-gap is 31% off. That passed our mark. It gave no value for 2 more. The tests of the method as it's run here weren't blind: the calculation, and our rules for which values count, were refined after results on those cases had been seen, though nothing was fitted to them."}, "values": {"host_band_gap_eV": 2.31, "stable_charges": null, "transition_levels": [{"charges": "+2/+1", "above_valence_band_eV": null, "below_conduction_band_eV": null}, {"charges": "+1/-4", "above_valence_band_eV": null, "below_conduction_band_eV": null}]}}}, "agreement": "This defect has settled charges or levels only in r²SCAN, so no other functional confirms them.", "formation_energy_from_the_elements_in_mid_gap": {"about": "The guest comes from its element at 0 K, and any atom that it replaces returns to its own, so no compound limits their chemical potentials. The Fermi level is in the middle of HSE06's gap, and each method has its own lowest charge there. The elements have r²SCAN's structures and magnetic orders in each method, but for weak moments and moves worth under 0.05 eV, and any change that r²SCAN found in a larger supercell is added in each. Unless it's noted otherwise, the r²SCAN and rev-vdW-DF2 values are VASP's, shifted by our DFT code's difference from it on single points in r²SCAN. The HSE06 value comes from the same code and supercells as its levels, with no dispersion forces. The rev-vdW-DF2 value comes from single points in VASP on r²SCAN's structures and spins, at each charge within 0.5 eV of the lowest in r²SCAN. HSE06's and rev-vdW-DF2's formation energies haven't been checked against measurements.", "r²SCAN": {"program": "VASP, shifted towards our DFT code", "charge": 1, "energy_eV": 5.1}, "HSE06": {"no_value": "It isn't settled in this method."}, "rev-vdW-DF2": {"program": "VASP, shifted towards our DFT code", "charge": 1, "energy_eV": 4.92}, "agreement": {"on_the_sign": "they agree", "spread_eV": 0.18, "spread_as_percent_of_the_mean_size": 4}}, "explaining_quantities": {"about": "These are for the first supercell, and the charges that came out stable, except those whose energy is only an estimate. Each functional relaxes from the last one's structure, and stops once it's predicted to gain under 8 meV more (16 in r²SCAN, after its first step), so distances may be a few hundredths of an Å off its own minimum, or still the last one's. One k-point can split bonds that should be equal, by as much as 6% for a soft centre in a narrow gap, and so a splitting of that size doesn't show a real distortion. A guest's move off its site may be false too. Orbitals are Kohn–Sham ones at the supercell's one k-point, which misses the band edges, and count from that functional's own valence-band top with no correction for the cell's charge, so they aren't transition levels. The nearest atoms needn't all be bonded.", "host_band_edges_on_r²SCAN's_structure_with_the_mean_potentials_aligned": {"r²SCAN": {"valence_band_top_eV": 0.0, "conduction_band_bottom_eV": 1.58}, "HSE06": {"valence_band_top_eV": -0.42, "conduction_band_bottom_eV": 1.85}}, "host_static_permittivity_in_r²SCAN_principal_values": [33.6, 38.1, 57.0], "r²SCAN": {"moments_and_shares": "within VASP's atomic spheres", "nearest_atoms_of_the_replaced_atom_Å": {"N": [2.04, 2.05, 2.05, 2.06, 2.14, 2.14]}, "by_charge": {"+2": {"nearest_atoms_Å": {"N": [2.0, 2.0, 2.03, 2.03, 2.32, 2.33]}, "guest_off_its_site_Å": 0.6, "largest_move_of_a_host_atom_Å": 0.81, "the_cell's_moment_μB": 0, "highest_filled_orbital": {"eV": -0.27, "percent_on_the_guest": 0}, "lowest_empty_orbital": {"eV": 0.87, "percent_on_the_guest": 0}}, "+1": {"nearest_atoms_Å": {"N": [2.07, 2.07, 2.07, 2.08, 2.22, 2.22]}, "guest_off_its_site_Å": 0.38, "largest_move_of_a_host_atom_Å": 0.8, "the_cell's_moment_μB": 1, "moment_on_the_guest_μB": 0.0, "highest_filled_orbital": {"eV": 0.63, "percent_on_the_guest": 0}, "lowest_empty_orbital": {"eV": 1.67, "percent_on_the_guest": 0}}, "-4": {"nearest_atoms_Å": {"N": [2.08, 2.09, 2.21, 2.23, 2.29, 2.32]}, "guest_off_its_site_Å": 0.03, "largest_move_of_a_host_atom_Å": 0.19, "the_cell's_moment_μB": 0, "highest_filled_orbital": {"eV": -0.2, "percent_on_the_guest": 0}, "lowest_empty_orbital": {"eV": 2.15, "percent_on_the_guest": 0}}}}, "HSE06": {"moments_and_shares": "Hirshfeld's and Voronoi's, in our DFT code", "nearest_atoms_of_the_replaced_atom_Å": {"N": [2.04, 2.05, 2.05, 2.06, 2.14, 2.14]}, "by_charge": {"+2": {"is_settled": false, "nearest_atoms_Å": {"N": [2.0, 2.0, 2.04, 2.04, 2.36, 2.37]}, "guest_off_its_site_Å": 0.72, "largest_move_of_a_host_atom_Å": 0.82, "the_cell's_moment_μB": 0, "highest_filled_orbital": {"eV": -0.29, "percent_on_the_guest": 0}, "lowest_empty_orbital": {"eV": 2.08, "percent_on_the_guest": 1}}, "+1": {"is_settled": false, "nearest_atoms_Å": {"N": [2.09, 2.09, 2.11, 2.11, 2.23, 2.23]}, "guest_off_its_site_Å": 0.36, "largest_move_of_a_host_atom_Å": 0.82, "the_cell's_moment_μB": 1, "moment_on_the_guest_μB": 0.01, "highest_filled_orbital": {"eV": 0.63, "percent_on_the_guest": 2}, "lowest_empty_orbital": {"eV": 2.65, "percent_on_the_guest": 0}}, "-4": {"is_settled": false, "nearest_atoms_Å": {"N": [2.08, 2.09, 2.23, 2.25, 2.3, 2.33]}, "guest_off_its_site_Å": 0.04, "largest_move_of_a_host_atom_Å": 0.21, "the_cell's_moment_μB": 0, "highest_filled_orbital": {"eV": -0.22, "percent_on_the_guest": 0}, "lowest_empty_orbital": {"eV": 2.87, "percent_on_the_guest": 0}}}}, "DD-RSH-CAM": {"moments_and_shares": "Hirshfeld's and Voronoi's, in our DFT code", "nearest_atoms_of_the_replaced_atom_Å": {"N": [2.04, 2.05, 2.05, 2.06, 2.14, 2.14]}, "by_charge": {"+2": {"is_settled": false, "nearest_atoms_Å": {"N": [2.0, 2.0, 2.04, 2.05, 2.36, 2.36]}, "guest_off_its_site_Å": 0.71, "largest_move_of_a_host_atom_Å": 0.83, "the_cell's_moment_μB": 0, "highest_filled_orbital": {"eV": -0.29, "percent_on_the_guest": 0}, "lowest_empty_orbital": {"eV": 2.25, "percent_on_the_guest": 1}}, "+1": {"is_settled": false, "nearest_atoms_Å": {"N": [2.08, 2.09, 2.11, 2.12, 2.22, 2.23]}, "guest_off_its_site_Å": 0.36, "largest_move_of_a_host_atom_Å": 0.82, "the_cell's_moment_μB": 1, "moment_on_the_guest_μB": 0.01, "highest_filled_orbital": {"eV": 0.65, "percent_on_the_guest": 2}, "lowest_empty_orbital": {"eV": 2.72, "percent_on_the_guest": 0}}, "-4": {"is_settled": false, "nearest_atoms_Å": {"N": [2.08, 2.09, 2.24, 2.25, 2.3, 2.32]}, "guest_off_its_site_Å": 0.04, "largest_move_of_a_host_atom_Å": 0.21, "the_cell's_moment_μB": 0, "highest_filled_orbital": {"eV": -0.23, "percent_on_the_guest": 0}, "lowest_empty_orbital": {"eV": 2.91, "percent_on_the_guest": 0}}}}}, "structure": {"host": {"relaxed_in": "r²SCAN", "relaxed_by": "our DFT code", "cell": {"a": 3.872, "b": 10.262, "c": 10.298}, "sites": [["Ta", "4c", 0, 0.1966, 0.25], ["Ta", "8f", 0, 0.1334, 0.56], ["N", "4c", 0, 0.763, 0.25], ["N", "8f", 0, 0.047, 0.1187], ["N", "8f", 0, 0.3079, 0.0741]], "starting_structure": "a measured one from the Crystallography Open Database"}, "defect_in_r²SCAN": {"supercell_vectors_Å": [[0.0, -10.262, 0.0], [0.0, 0.0, 10.298], [-9.681, -5.131, 0.0]], "the_16_nearest_atoms_from_the_guest_by_charge_Å": {"+2": [["N", 0.0, 0.39, 1.96], ["N", 0.0, 0.39, -1.96], ["N", 2.02, 0.23, 0.0], ["N", -2.02, 0.25, 0.0], ["N", 0.05, -2.25, 0.55], ["N", 0.05, -2.26, -0.57], ["Ta", -1.92, 1.08, -1.88], ["Ta", -1.93, 1.08, 1.88], ["Ta", 1.94, 1.08, -1.88], ["Ta", 1.94, 1.08, 1.89], ["Ta", 0.0, -1.02, 3.41], ["Ta", 0.0, -1.02, -3.41], ["N", -1.9, 2.98, 1.36], ["N", -1.91, 2.98, -1.36], ["N", 1.91, 2.98, -1.36], ["N", 1.92, 2.98, 1.36]], "+1": [["N", 2.02, 0.46, 0.0], ["N", 0.0, 0.64, 1.97], ["N", 0.0, 0.65, -1.97], ["N", -2.03, 0.47, 0.0], ["N", 0.0, -2.14, -0.6], ["N", 0.0, -2.14, 0.59], ["Ta", -1.92, 1.3, -1.87], ["Ta", -1.92, 1.3, 1.88], ["Ta", 1.93, 1.3, -1.88], ["Ta", 1.93, 1.3, 1.88], ["Ta", -0.01, -0.8, -3.39], ["Ta", 0.0, -0.8, 3.39], ["Ta", 3.87, -0.35, 0.0], ["Ta", -3.88, -0.35, 0.0], ["N", -1.98, -0.45, -3.38], ["N", 1.98, -0.45, -3.37]], "-4": [["N", 0.0, -1.55, 1.38], ["N", 0.0, -1.55, -1.4], ["N", 2.04, 0.85, -0.01], ["N", -2.06, 0.86, -0.01], ["N", 0.0, 1.26, 1.92], ["N", 0.0, 1.26, -1.95], ["Ta", 0.0, -0.63, 3.07], ["Ta", -0.01, -0.64, -3.09], ["Ta", -1.89, 1.72, 1.87], ["Ta", 1.89, 1.72, 1.87], ["Ta", -1.89, 1.72, -1.89], ["Ta", 1.89, 1.72, -1.89], ["N", 1.94, -0.03, 3.31], ["N", -1.94, -0.04, 3.32], ["N", 1.94, -0.03, -3.34], ["N", -1.94, -0.04, -3.34]]}}}, "notes": {"on all the methods": ["Charges from +2 to −4 were calculated, in a supercell of 80 atoms whose images lie 10.3 Å apart. There, at one mean-value k-point, away from Γ, VASP relaxed 149 defect structures with PBEsol, and then, with r²SCAN, the best at each charge that the defect held. A relaxation stops, often at its first step in the second functional, once it is predicted to gain under 4 meV more in the first or 8 meV in the second (16 after its first step), and that gain is counted. One that runs out of steps may have up to 50 meV left. The size correction (after Kumagai and Oba) uses a static permittivity of 34 to 57 by axis. Of the structures in PBEsol, 40 began from random distortions on the reported site, at charges of +2, +1, 0 and −4, and 31 of these came to no usable end. Where PBEsol left other forms near the best there, the lowest few were relaxed in r²SCAN too. That stage found no clearly lower state that is counted. Each of two sites of Ta had its own search through the charges. The numbers here are for the site Ta1, on which the defect costs least in PBEsol at a charge of −4.", "The levels on the other site are only for information, and are from r²SCAN's energies in the first supercell, counted from HSE06's valence-band top. On Ta2 it costs 0.25 eV more in mid-gap, and has (+4/+3) at 0.36 eV; (+3/+2) at 0.62 eV; (+2/0) at 1.06 eV; (0/−1) at 1.08 eV; (−1/−4) at 1.25 eV.", "This Li has no valence electron left to give once the defect's charge is −4, so at +2 the further holes are on the host's atoms.", "Only the nearest neighbours are listed, so longer bonds may be left out.", "An element's sites are numbered in the order in which the structure lists them.", "Every value leaves out spin–orbit coupling, which in r²SCAN hardly changes the host's gap.", "The host was relaxed with its symmetry kept. On a coarser k-mesh that both codes took, VASP's gap with the supercell's PAW files differs from our DFT code's in HSE06 by −0.074 eV (−3.2%), and in DD-RSH-CAM by −0.147 eV (−6.4%). The conduction-band bottom is set by our DFT code's gap, so depths below it from VASP's cells would change by as much against VASP's own.", "DD-RSH-CAM's share of exact exchange comes from the electronic permittivity in r²SCAN, and wasn't made self-consistent. Fitted to the screening in the random-phase approximation on r²SCAN's bands, its inverse range is 1.43 Å⁻¹.", "The search can still miss a lower structure. In 91 settled defects of a random sample, twelve further random starting structures at each charge that they held lowered the least energy at some Fermi level by over 0.1 eV in 11, in r²SCAN's first supercell. The median of those falls was 0.4 eV (17% of the gap), and the largest 1.9 eV. Counting unstable charges too, 27 of 424 states fell by over 0.1 eV. This record's values include no such further random structures.", "To scale any error here, 0.1 eV is 4.4% of this crystal's gap in HSE06. The tests and other runs of ours that the methods' notes cite mostly used earlier builds of the programs."], "on r²SCAN": ["Aligned by the mean electrostatic potential, HSE06's valence-band top lies 0.42 eV below r²SCAN's, and its conduction-band bottom 0.26 eV above r²SCAN's, whose gap is 1.58 eV with the supercell's settings. Unless it is said below, a deep level stays put while those edges move, so its depth changes by that edge's shift.", "With r²SCAN, VASP also relaxed the states that are stable or nearly so in a larger supercell, of 160 atoms whose images lie 12.9 Å apart, and corrected them likewise. That changed their energies by −0.39 eV at +2, −0.34 eV at +1, −0.32 eV at 0, −0.16 eV at −1, −0.17 eV at −2 and +0.13 eV at −4. The results include those changes, while the structures and the relaxation that follows a capture are the first cell's. Any other charge takes the change of the nearest one that was repeated. Counting from the valence-band top, the first cell alone gave (+2/+1) at 1.01 eV; (+1/−4) unsettled at 1.20 eV. A still larger cell might move the formation energy by up to as much again, either way.", "The level (+1/−4) is where those two charges cross, but the charge −3 may be stable between them, since its hole might trap itself in so polar a crystal, and no distortion that would trap it was calculated. Whatever that state's energy, the charges −2 and −4 cross 0.75 eV above the valence-band top and 1.53 eV below the conduction-band bottom. The charge of +1 may not be stable at all, since the state at a charge of −3 may lie lower.", "At a charge of −4, it has 6 N at 2.08 to 2.32 Å, where Ta had 6 N at 2.05 to 2.14 Å. At a charge of +1, with one unpaired electron and 76% of the atoms' spin on two N, it has 6 N at 2.07 to 2.22 Å, where Ta had 6 N at 2.05 to 2.14 Å, and lies 0.4 Å off the site, and 2 N atoms have moved 0.8 Å off their sites, and two N have formed a bond of 1.19 Å. At a charge of +2, it has 6 N at 2.00 to 2.33 Å, where Ta had 6 N at 2.05 to 2.14 Å, and lies 0.6 Å off the site, and 2 N atoms have moved 0.8 Å off their sites, and two N have formed a bond of 1.12 Å.", "By these energies the crystal can't form from N₂ at 1000 K and 1 bar (−1.03 eV for N), so the growth that needs the least of that gas is taken, whether or not it is the best.", "At a charge of +2 the defect can capture an electron from the conduction-band bottom, which frees 1.21 eV. The atoms then move, by 2.0 amu^½ Å in mass-weighted distance, and give 0.78 eV to phonons, so the emission peaks at 0.43 eV. Of that relaxation, 0.16 eV is the correction for the cell's size, mostly for the ions' polarisation beyond it. The motion and its forces are only those within the cell. The two states' parabolas cross 0.06 eV up, which is the classical barrier to capture without light. Any error in HSE06's gap passes into these energies. With the atoms held, the captured electron's level lies near its band as the supercell's own run has that, which needn't be at the edge from which these energies count. So it may be mixed with that band's states, which would weaken the forces, and the phonons' energy, the Huang–Rhys factor and any emission's width aren't settled. By these energies so much of what the capture frees goes to phonons that it would hardly give light, so its peak is only for information. In our tests of an earlier version of this method in GaN, emission peaks were 0.15 to 0.9 eV too low, or 4 to 26% of its gap.", "These further numbers aren't settled. By r²SCAN's own states, at +2, +1, 0, −1, −2 and −4, (+1/−4) lies 0.98 eV below the conduction-band bottom. With a calculated band mass of 0.58 free-electron masses, a hydrogen-like model would bind the hole at a charge of −3 by roughly 0.072 eV.", "With the Fermi level at the valence-band top, the formation energy is 9.01 eV at a charge of −2. By these runs that charge is never stable.", "The chemical potentials rest on energies at 0 K in r²SCAN, by our DFT code, of the elements, the host and any competing phases, each relaxed within its symmetry and searched for lower magnetic states in small cells. Those phases were picked from lists of known and predicted crystals by earlier calculations and learned potentials' estimates, so one may have been missed. Unmeasured cells that seem to be only the host with a little of the guest weren't counted.", "The potentials depend on a compound of which our lists have no measured structure. If it isn't really so stable, the defect would usually cost less."], "on HSE06": ["Our DFT code then relaxed the perfect cell and seven of the defect's structures in HSE06, on the same lattice. The perfect cell's atoms moved by up to 0.01 Å, which gained 0.03 eV, and the defect's structures were given the same moves beforehand. The valence-band top and the gap of 2.27 eV are HSE06's by our DFT code for the crystal's own cell, whose atoms were relaxed likewise, but on a k-mesh and with its symmetry kept. That hardly changed the gap.", "At each structure's end our DFT code searched for a lower electronic state, with the net spin free. The atoms were held in that search, so it can miss a state that is lower only once they have moved. For the states that count it found none more than 0.03 eV lower.", "With r²SCAN, VASP also relaxed the states that are stable or nearly so in a larger supercell, of 160 atoms whose images lie 12.9 Å apart, and corrected them likewise. That changed their energies by −0.39 eV at +2, −0.34 eV at +1, −0.32 eV at 0, −0.16 eV at −1, −0.17 eV at −2 and +0.13 eV at −4. HSE06 wasn't run in that cell, and its energies at those charges are given the same changes. Any other charge takes the change of the nearest one that was repeated.", "As the Fermi level rises through the gap, the defect's charge seems to go from +2 to +1, then −4. (+2/+1) isn't settled, and came out 1.27 eV above the valence-band top and 1.01 eV below the conduction-band bottom. (+1/−4) isn't settled: at a charge of −3, its hole might trap itself in so polar a crystal, and no distortion that would trap it was calculated. Whatever that state's energy, the charges −2 and −4 cross 0.84 eV above the valence-band top and 1.43 eV below the conduction-band bottom. The charge of +1 may not be stable at all, since the state at a charge of −3 may lie lower.", "Counting from the valence-band top, the study from r²SCAN's energies, in the same gap, has (+2/+1) at 1.06 eV; (+1/−4) unsettled at 1.29 eV.", "At a charge of −4, it has 6 N at 2.08 to 2.33 Å, where Ta had 6 N at 2.05 to 2.14 Å. At a charge of +1, with one unpaired electron and 73% of the atoms' spin on two N, it has 6 N at 2.09 to 2.23 Å, where Ta had 6 N at 2.05 to 2.14 Å, and lies 0.4 Å off the site, and 2 N atoms have moved 0.8 Å off their sites, and two N have formed a bond of 1.16 Å. At a charge of +2, it has 6 N at 2.00 to 2.37 Å, where Ta had 6 N at 2.05 to 2.14 Å, and lies 0.7 Å off the site, and 2 N atoms have moved 0.8 Å off their sites, and two N have formed a bond of 1.09 Å.", "The defect's own relaxation in HSE06 gained 0.17 eV at +2, 0.10 eV at +1, 0.08 eV at 0, 0.10 eV at −1, 0.04 eV at −2 and 0.02 eV at −4.", "The following capture's numbers are only for information, and aren't settled, since its level isn't. At a charge of +1 the defect can capture a hole from the valence-band top, which frees 1.27 eV. The atoms then move, by 2.5 amu^½ Å in mass-weighted distance, and give 0.91 eV to phonons, so the emission peaks at 0.36 eV. Of that relaxation, 0.13 eV is the correction for the cell's size, mostly for the ions' polarisation beyond it. The motion and its forces are only those within the cell. By the forces that set off that motion, the phonons' mean energy is 138 meV, and so the Huang–Rhys factor is 6.6. That makes the band 0.83 eV wide at half its height in the cold, and 0.84 eV at 300 K. The two states' parabolas cross 0.04 eV up, which is the classical barrier to capture without light. Any error in HSE06's gap passes into these energies.", "These further numbers aren't settled. By HSE06's own states, at +2, +1, 0, −1, −2 and −4, (+1/−4) lies 0.85 eV below the conduction-band bottom.", "The search can miss holes that are trapped on separate anions, and the hybrid was given a further start for them only where its notes say so, on one choice of atoms. So a state with several holes may lie lower than any here, by some tenths of an eV or more, which would move or add levels on the valence band's side."], "on DD-RSH-CAM": ["Our DFT code then relaxed the perfect cell and seven of the defect's structures in DD-RSH-CAM, on the same lattice. The perfect cell's atoms moved by up to 0.01 Å, which gained 0.04 eV, and the defect's structures were given the same moves beforehand. The valence-band top and the gap of 2.31 eV are DD-RSH-CAM's by our DFT code for the crystal's own cell, whose atoms were relaxed likewise, but on a k-mesh and with its symmetry kept. That widened the gap by 0.01 eV. DD-RSH-CAM's share of exact exchange falls from 100% at short range to 11% at long range, which is the inverse of the crystal's electronic permittivity, and is half way between at 0.3 Å. Where a band edge is made of d levels whose shell isn't full, DD-RSH-CAM's gap can be far too wide: by 1 to 3 eV in the monoxides from MnO to NiO (Liu et al., 2020, J. Phys.: Condens. Matter 32, 015502). In our tests it is 0.7 eV too wide in TiO₂, whose shell is empty, and in LiCoO₂, whose cobalt has no moment, it is 6.5 eV where HSE06 gives 4.2.", "At each structure's end our DFT code searched for a lower electronic state, with the net spin free. The atoms were held in that search, so it can miss a state that is lower only once they have moved. For the states that count it found none more than 0.03 eV lower.", "With r²SCAN, VASP also relaxed the states that are stable or nearly so in a larger supercell, of 160 atoms whose images lie 12.9 Å apart, and corrected them likewise. That changed their energies by −0.39 eV at +2, −0.34 eV at +1, −0.32 eV at 0, −0.16 eV at −1, −0.17 eV at −2 and +0.13 eV at −4. DD-RSH-CAM wasn't run in that cell, and its energies at those charges are given the same changes. Any other charge takes the change of the nearest one that was repeated.", "As the Fermi level rises through the gap, the defect's charge seems to go from +2 to +1, then −4. (+2/+1) isn't settled, and came out 1.39 eV above the valence-band top and 0.92 eV below the conduction-band bottom. (+1/−4) isn't settled: at a charge of −3, its hole might trap itself in so polar a crystal, and no distortion that would trap it was calculated. Whatever that state's energy, the charges −2 and −4 cross 0.94 eV above the valence-band top and 1.37 eV below the conduction-band bottom. The charge of +1 may not be stable at all, since the state at a charge of −3 may lie lower.", "Counting from the valence-band top, the study from r²SCAN's energies, in HSE06's gap of 2.3 eV, has (+2/+1) at 1.06 eV; (+1/−4) unsettled at 1.29 eV. That puts (+2/+1) 1.21 eV below HSE06's conduction-band bottom.", "At a charge of −4, it has 6 N at 2.08 to 2.32 Å, where Ta had 6 N at 2.05 to 2.14 Å. At a charge of +1, with one unpaired electron and 74% of the atoms' spin on two N, it has 6 N at 2.08 to 2.23 Å, where Ta had 6 N at 2.05 to 2.14 Å, and lies 0.4 Å off the site, and 2 N atoms have moved 0.8 Å off their sites, and two N have formed a bond of 1.16 Å. At a charge of +2, it has 6 N at 2.00 to 2.36 Å, where Ta had 6 N at 2.05 to 2.14 Å, and lies 0.7 Å off the site, and 2 N atoms have moved 0.8 Å off their sites, and two N have formed a bond of 1.08 Å.", "The defect's own relaxation in DD-RSH-CAM gained 0.22 eV at +2, 0.13 eV at +1, 0.15 eV at 0, 0.16 eV at −1, 0.09 eV at −2 and 0.02 eV at −4.", "The following capture's numbers are only for information, and aren't settled, since its level isn't. At a charge of +1 the defect can capture a hole from the valence-band top, which frees 1.39 eV. The atoms then move, by 2.5 amu^½ Å in mass-weighted distance, and give 0.92 eV to phonons, so the emission peaks at 0.46 eV. Of that relaxation, 0.13 eV is the correction for the cell's size, mostly for the ions' polarisation beyond it. The motion and its forces are only those within the cell. By the forces that set off that motion, the phonons' mean energy is 142 meV, and so the Huang–Rhys factor is 6.5. That makes the band 0.85 eV wide at half its height in the cold, and 0.86 eV at 300 K. The two states' parabolas cross 0.06 eV up, which is the classical barrier to capture without light. Any error in DD-RSH-CAM's gap passes into these energies.", "These further numbers aren't settled. By DD-RSH-CAM's own states, at +2, +1, 0, −1, −2 and −4, (+1/−4) lies 0.81 eV below the conduction-band bottom.", "The search can miss holes that are trapped on separate anions, and the hybrid was given a further start for them only where its notes say so, on one choice of atoms. So a state with several holes may lie lower than any here, by some tenths of an eV or more, which would move or add levels on the valence band's side."]}, "run_times": ["HSE06 single point, with a search for lower states, in our DFT code, 2 runs (80 atoms): 868 to 908 s each on 8 vCPUs (Intel Xeon).", "HSE06 relaxation, with a search for lower states, in our DFT code, 8 runs (80 atoms): 572 to 4,808 s each on 8 vCPUs (AMD EPYC, Intel Xeon).", "HSE06 band edges of the host in our DFT code (16 atoms): 33 s on 16 vCPUs (AMD EPYC).", "HSE06 relaxation of the host's own cell in our DFT code (16 atoms): 104 s on 8 vCPUs (AMD EPYC).", "HSE06 band edges of the host in our DFT code (16 atoms): 78 s on 8 vCPUs (AMD EPYC).", "DD-RSH-CAM single point, with a search for lower states, in our DFT code, 2 runs (80 atoms): 523 to 1,147 s each on 8 vCPUs (AMD EPYC, Intel Xeon).", "DD-RSH-CAM relaxation, with a search for lower states, in our DFT code, 8 runs (80 atoms): 620 to 6,779 s each on 8 vCPUs (AMD EPYC, Intel Xeon).", "DD-RSH-CAM band edges of the host in our DFT code (16 atoms): 43 s on 16 vCPUs (AMD EPYC).", "DD-RSH-CAM relaxation of the host's own cell in our DFT code (16 atoms): 138 s on 8 vCPUs (AMD EPYC).", "DD-RSH-CAM band edges of the host in our DFT code (16 atoms): 245 s on 8 vCPUs (Intel Xeon).", "HSE06 single point of a reference in our DFT code, 2 runs (1 atoms): 15 to 34 s each on 8 vCPUs (AMD EPYC, Intel Xeon).", "r²SCAN single point, with a search for lower states, in our DFT code, 4 runs (80 atoms): 110 to 393 s each on 8 vCPUs (AMD EPYC, Intel Xeon).", "r²SCAN single point of a reference in our DFT code, 2 runs (1 atoms): 5 to 6 s each on 8 vCPUs (AMD EPYC, Intel Xeon).", "G₀W₀ of the host in our DFT code (16 atoms): 69 s on 16 vCPUs (Intel Xeon).", "G₀W₀ of a doped supercell in our DFT code (80 atoms): 119 s on 16 vCPUs (Intel Xeon)."]}